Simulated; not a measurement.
{"formula": "Cs2NaNdI6", "space_group": "Fm-3m", "property": "relaxed structure and formation energy", "method": {"name": "r²SCAN+rVV10", "program": "our DFT code"}, "notes": ["A learned potential took the relaxation's first steps, and DFT finished it. No distortion of lower symmetry was looked for, except any that an order of spins or orbitals brings, so the crystal may be unstable against one.", "The values with spin–orbit coupling rest on a further run, with no atom moved. All the others leave it out. In our tests on six compounds, our DFT code and VASP differed by 0.01 eV per atom on average in the coupling's effect on the formation energy.", "The hull is built from a list of measured and predicted phases of these elements, in the same method. Most of those were relaxed by a learned potential and then loosely by DFT, which in a few left the potential's cell as it was.", "The formation energy is relative to bcc Cs, bcc Na, double hcp Nd and solid I₂.", "Our list of phases has no other structure of this formula, so none was compared.", "Nd is calculated as trivalent, with its 4f electrons held in the core, so their moment and levels are left out. Its PAW file is pslibrary's, regenerated with an added f projector that was set by agreement with VASP.", "Holding 4f in the core leaves false steps in formation energy from one lanthanide to the next. The energy above the hull mostly cancels these steps. A frozen 4f shell overstates the lanthanides' contraction. In our r²SCAN tests against measured cells, insulators' volumes were typically 2% too large with Pr or Nd and 1 to 2% too small with Dy to Tm, against 0.5% too large with Y, La or Lu.", "The gap in r²SCAN+rVV10 is usually too narrow, but the 4f levels that are left out, above all Pr's and Tb's, can really lie inside a wide gap, and make the real one narrower still.", "With spin–orbit coupling a gap in r²SCAN+rVV10 is usually too narrow, so it needn't be nearer the real one than the gap without.", "Its values with spin–orbit coupling are our DFT code's without it, plus the changes that VASP finds in r²SCAN, since our DFT code can't add it with our PAW files that hold 4f electrons in the core."], "values": {"formation_energy_eV_per_atom": -1.677, "energy_above_hull_meV_per_atom": 27, "band_gap_eV": 3.46, "gap_is_direct": true, "least_direct_gap_eV": 3.46, "density_g_per_cm3": 4.3, "volume_Å3_per_atom": 46.12, "magnetic_order_without_4f_moments": "none", "formation_energy_with_spin_orbit_eV_per_atom": -1.658, "band_gap_with_spin_orbit_eV": 3.22, "least_direct_gap_with_spin_orbit_eV": 3.22, "dimensions_of_bonding": 3, "is_polar": false, "nearest_neighbours_Å": {"Na–I": 3.06, "Nd–I": 3.08, "Cs–I": 4.34}, "neighbours": {"Cs": "12 I at 4.34 Å [CsI₁₂ cuboctahedron]", "Na": "6 I at 3.06 Å [NaI₆ octahedron]", "Nd": "6 I at 3.08 Å [NdI₆ octahedron]", "I": "1 Na at 3.06 Å, 1 Nd at 3.08 Å and 4 Cs at 4.34 Å"}, "lowest_mixture_of_other_formulas": [{"formula": "Cs2NdI5", "space_group": "Pnma", "share_of_atoms": 0.8, "formation_energy_eV_per_atom": -1.761, "structure_is_from": "Alexandria"}, {"formula": "NaI", "space_group": "Fm-3m", "share_of_atoms": 0.2, "formation_energy_eV_per_atom": -1.472, "structure_is_from": "the Materials Project"}], "energy_above_that_mixture_meV_per_atom": 27}, "structure": {"cell": {"a": 12.265}, "sites": [["Cs", "8c", 0.25, 0.25, 0.25], ["Na", "4a", 0, 0, 0], ["Nd", "4b", 0.5, 0.5, 0.5], ["I", "24e", 0.2492, 0, 0]], "relaxed_in": "r²SCAN+rVV10", "before_relaxation": {"source": "a guess, made by putting other elements into another crystal's structure, and relaxing or resizing it with learned potentials", "space_group": "Fm-3m", "cell": {"a": 12.465}, "sites": [["Cs", "8c", 0.25, 0.25, 0.25], ["Na", "4a", 0, 0, 0], ["Nd", "4b", 0.5, 0.5, 0.5], ["I", "24e", 0.2525, 0, 0]]}}, "notes_on_the_results": {"notes": ["Through its 6 I, Na shares corners with 6 Nd. Through its 6 I, Nd shares corners with 6 Na. That count leaves out Cs.", "The relaxed crystal is itself among the listed phases, one built by analogy with a form of Cs₂NaCeI₆.", "No moments survive from a start with parallel spins.", "The band gap is direct, at Γ.", "In VASP's r²SCAN, the gap with spin–orbit coupling is 3.24 eV, against 3.48 eV without it. Its band edges weren't searched for again with spin–orbit coupling, so its gap with that may be too wide."], "on_the_method": {"known_error": "On compounds with a large volume per atom in our tests, it missed measured formation enthalpies by 0.06 eV per atom and volumes by 1.7% on average. Its competing phases and elements may have used any of our builds. Put on one zero, their energies agreed within 0.13 meV per atom in nine of ten, but about one magnetic run in fifty ended in another state."}}, "run_times": {"relaxation_and_ground_state": ["The learned potential PET-OMat, first guess at the structure, which DFT may not use (10 atoms): 9 s on 4 vCPUs (Intel Xeon).", "Our DFT code, r²SCAN+rVV10 single point (10 atoms, 3×3×3 k-mesh, spin-polarised): 20 s on 4 vCPUs (Intel Xeon).", "Our DFT code, r²SCAN+rVV10 relaxation (10 atoms, 3×3×3 k-mesh, 5 steps): 25 s on 4 vCPUs (Intel Xeon).", "Our DFT code, r²SCAN+rVV10 relaxation (10 atoms, 5×5×5 k-mesh, 2 steps): 21 s on 16 vCPUs (Intel Xeon).", "Our DFT code, r²SCAN+rVV10 single point with band energies, 2 runs (10 atoms, 3×3×3 k-mesh): 13 s (bands at 2 k-points) and 23 s (bands at 22 k-points) on 4 vCPUs (Intel Xeon)."]}}